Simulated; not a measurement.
{"formula": "Fe2VSn", "space_group": "Fm-3m", "property": "magnetic moments under pressure", "method": {"name": "r²SCAN, from cells of slightly less and more volume with the shape and atoms relaxed, at 0 K", "program": "dft", "known_error": "In our tests of r²SCAN on three strongly magnetic metals, the net moment's fall with pressure was within 12% of the measured one in two of them, but three times too small in YFe₂, and in 29 crystals whose d ln m/d ln V was 1 or more, another meta-GGA found no magnetic order in half, and typically differed by a factor of two in the rest."}, "notes": ["The values leave out spin–orbit coupling.", "The remaining notes are on the crystal's structure and ground state.", "r²SCAN puts the magnetic metals Cr, Fe and Co too low in energy beside many of their compounds, so one that has been made can seem unstable, most of all where that element is among its competing phases. r²SCAN puts grey tin, the reference for Sn, about 0.1 eV per atom too far below white tin, the metal (against the real difference in Mehl et al., arXiv:2010.07168). So a metal's formation energy can be about 0.1 eV too high for each Sn atom, as our fit to measured intermetallics also finds, with a wide scatter. That changes its energy above the hull only where elemental Sn is a competing phase.", "r²SCAN can give a metal moments that are too large, or that the real one lacks, and can choose the wrong order."], "caution": "The crystal's structure or ground state is in some doubt; see the notes after the results.", "structure": {"cell": {"a": 6.038}, "sites": [["Fe", "8c", 0.25, 0.25, 0.25], ["V", "4a", 0, 0, 0], ["Sn", "4b", 0.5, 0.5, 0.5]], "relaxed_in": "r²SCAN", "starting_structure": "a measured one from the Crystallography Open Database"}, "values": {"log_moment_slope_with_log_volume": 1.72, "hydrostatic_bulk_modulus_GPa": 149}, "ground_state": {"method": "r²SCAN", "program": "dft", "energy_above_hull_meV_per_atom": 142, "magnetic_order": "antiferromagnetic"}, "notes_on_the_results": {"notes": ["With 2% less and more volume (steps of 0.02 in ln V), and the shape and atoms relaxed, in the same magnetic order, the pressure changes by +3.14 and −2.84 GPa, which is a bulk modulus of 149 GPa.", "The integral of the spin density's size, which is 1.26 μB per atom, changes by −3.46% when squeezed and by +3.43% when stretched, so d ln m/d ln V is 1.72.", "The remaining notes are on the crystal's structure and ground state.", "In its magnetic order, a distortion strains the crystal by up to 1.8%, which is averaged out in the structure that is given."]}, "run_times": {"this_property": ["r²SCAN relaxation in a fixed cell, 7 runs (8 atoms, 768 k-points, spin-polarised, 1 step): 11 to 15 s each on 16 vCPUs (AMD EPYC), summing to 90 s."]}}